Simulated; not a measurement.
{"formula": "Sr2Zr3O8", "space_group": "C2/m", "property": "point defect", "of": {"defect": "interstitial H"}, "method": {"name": "DD-RSH-CAM supercell at one k-point, with the atoms held where r²SCAN left them after a search in PBEsol, and corrected for its size", "program": "VASP 6.6.1, with our DFT code for the band gap and the permittivities, and pydefect 0.10.1 for the correction", "known_error": "Hydrogen's levels were 0.13 eV from measured ones on average in eight semiconductors, though in wide gaps it came out deep where a shallow state is also seen."}, "notes": ["Charges from +1 to −1 were calculated, in a supercell of 65 atoms whose images lie 10.0 Å apart. There, at one mean-value k-point, away from Γ, VASP relaxed eleven defect structures with PBEsol, and then, with r²SCAN, the best at each charge that the defect held. A relaxation stops, often at its first step in the second functional, once it is predicted to gain under 4 meV more in the first or 8 meV in the second, and that gain is counted. One that runs out of steps may have up to 50 meV left. The size correction (after Kumagai and Oba) uses a static permittivity of 9.8 to 19.8 by axis.", "VASP then ran DD-RSH-CAM on four of the defect's structures and on the perfect cell, with the atoms held. Those are the states that were stable in r²SCAN or might become so, and the hybrid hasn't tested any other charge. The valence-band top is the perfect cell's highest level, moved by r²SCAN's step from its k-point to the true top, and the gap of 7.2 eV is DD-RSH-CAM's by our DFT code. DD-RSH-CAM's share of exact exchange falls from 100% at short range to 27% at long range, which is the inverse of the crystal's electronic permittivity, and is half way between at 0.3 Å. Where a band edge is made of d levels whose shell isn't full, DD-RSH-CAM's gap can be far too wide: by 1 to 3 eV in the monoxides from MnO to NiO (Liu et al., 2020, J. Phys.: Condens. Matter 32, 015502). In our tests it is 0.7 eV too wide in TiO₂, whose shell is empty, and in LiCoO₂, whose cobalt has no moment, it is 6.5 eV where HSE06 gives 4.2.", "Only its likeliest places were calculated, so a lower one may have been missed. Only the nearest neighbours are listed, so longer bonds may be left out.", "The remaining notes are on the crystal's structure and ground state.", "The gap in r²SCAN is typically 20 to 30% too narrow, by our tests."], "caution": "Some of these results are doubtful; see the notes after them.", "values": {"host_band_gap_eV": 7.19, "stable_charges": [1, -1], "transition_levels": [{"charges": "+1/-1", "above_valence_band_eV": 5.49, "below_conduction_band_eV": 1.71}]}, "structure": {"cell": {"a": 11.857, "b": 6.581, "c": 5.492, "beta": 110.93}, "sites": [["Sr", "4i", 0.2801, 0, 0.842], ["Zr", "2a", 0, 0, 0], ["Zr", "4h", 0, 0.2631, 0.5], ["O", "4i", 0.0966, 0, 0.4079], ["O", "4i", 0.3972, 0, 0.5465], ["O", "8j", 0.1037, 0.2163, 0.8916]], "relaxed_in": "r²SCAN", "starting_structure": "a guess, made by putting other elements into a structure that a learned potential had relaxed, and scaling its cell"}, "ground_state": {"method": "r²SCAN", "program": "our DFT code", "energy_above_hull_meV_per_atom": 62, "magnetic_order": "none"}, "notes_on_the_results": {"notes": ["As the Fermi level rises through the gap, the defect's charge goes from +1 to −1. (+1/−1) lies 5.49 eV above the valence-band top and 1.71 eV below the conduction-band bottom. It takes more than one electron at once (negative U), and there the charge 0 lies 1.00 eV higher.", "Counting from the valence-band top, the study from r²SCAN's energies, in HSE06's gap of 5.5 eV, has (+1/−1) at 4.18 eV. That puts (+1/−1) 1.33 eV below HSE06's conduction-band bottom.", "At a charge of +1, it has 1 O at 0.98 Å. At a charge of −1, it has 2 Zr at 1.89 to 1.97 Å, 4 O at 2.17 to 2.28 Å and 1 Sr at 2.31 Å.", "At a charge of −1, DD-RSH-CAM leaves a force of 0.8 eV/Å, net of any in the perfect cell, on an atom, so that state might gain up to some tenths of an eV by relaxing."]}, "run_times": {"this_property": ["Our DFT code, r²SCAN DFPT permittivity and Born charges with their ground state (13 atoms, 48 k-points, further k-points of its own for the field's response): 11 s on 16 vCPUs (AMD EPYC).", "Our DFT code, RPA@r²SCAN dielectric matrix at one q-point with its ground state (13 atoms, 4 k-points, 835 empty bands, 150 eV screening cutoff): 17 s on 16 vCPUs (AMD EPYC).", "Our DFT code, DD-RSH-CAM single point (13 atoms, 30 k-points): 34 s on 16 vCPUs (AMD EPYC).", "Our DFT code, DD-RSH-CAM's screened stand-in single point with band energies (13 atoms, 30 k-points, bands at 6 k-points): 64 s on 16 vCPUs (AMD EPYC).", "Our DFT code, r²SCAN single point (13 atoms, 48 k-points): 6 s on 4 vCPUs (AMD EPYC).", "Our DFT code, HSE06 single point with band energies (13 atoms, 30 k-points, bands at 6 k-points): 82 s on 16 vCPUs (AMD EPYC).", "Our DFT code, r²SCAN single point with band energies (13 atoms, 100 k-points, bands at 4 k-points): 10 s on 4 vCPUs (AMD EPYC).", "Our DFT code, r²SCAN DFPT Γ-point phonons, permittivity and Born charges with their ground state (13 atoms, 48 k-points, further k-points of its own for the field's response): 20 s on 16 vCPUs (AMD EPYC).", "pydefect, finite-size charge corrections, 20 runs: 2 to 4 s each on 4 vCPUs (AMD EPYC), summing to 51 s.", "Its runs, timed or not, include those on the perfect crystal, and the semilocal search for the defect's structures."]}}